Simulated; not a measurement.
{"formula": "Ba4Bi3ZnO12", "space_group": "Im-3m", "property": "relaxed structure and formation energy", "method": {"name": "r²SCAN", "program": "dft", "known_error": "On oxides and halides in our tests, it missed measured formation enthalpies by 0.07 eV per atom and volumes by 1% on average. Its competing phases and elements may have used any of our builds. Put on one zero, their energies agreed within 0.13 meV per atom in nine of ten, but about one magnetic run in fifty ended in another state."}, "notes": ["A learned potential took the relaxation's first steps, and DFT finished it. No distortion of lower symmetry was looked for, except any that an order of spins or orbitals brings, so the crystal may be unstable against one.", "The values with spin–orbit coupling rest on a further run, with no atom moved. All the others leave it out. In our tests on four compounds of Pb, formation energies lay 0.12 eV per atom below measured enthalpies on average without the coupling, and 0.03 below with it.", "The hull is built from a list of measured and predicted phases of these elements, in the same method. Most of those were relaxed by a learned potential and then loosely by DFT, which in a few left the potential's cell as it was.", "Without spin–orbit coupling, which lowers free atoms of Tl, Pb, Bi and Po, the cohesive energy is too high.", "The states at the Fermi level are averaged over about 0.1 eV.", "A label such as O1 counts that element's sites, in the structure's order.", "The formation energy is relative to bcc Ba, rhombohedral Bi, hcp Zn and O₂ molecules.", "Our list of phases has no other structure of this formula, so none was compared."], "caution": "Some of these results are doubtful; see the notes after them.", "structure": {"cell": {"a": 8.498}, "sites": [["Ba", "8c", 0.25, 0.25, 0.25], ["Bi", "6b", 0, 0.5, 0.5], ["Zn", "2a", 0, 0, 0], ["O", "12d", 0.25, 0, 0.5], ["O", "12e", 0.2523, 0, 0]], "relaxed_in": "r²SCAN", "before_relaxation": {"source": "a calculated one from the Alexandria database", "space_group": "Im-3m", "cell": {"a": 8.63}, "sites": [["Ba", "8c", 0.25, 0.25, 0.25], ["Bi", "6b", 0, 0.5, 0.5], ["Zn", "2a", 0, 0, 0], ["O", "12d", 0.25, 0, 0.5], ["O", "12e", 0.2516, 0, 0]]}}, "values": {"formation_energy_eV_per_atom": -1.986, "energy_above_hull_meV_per_atom": 0, "cohesive_energy_eV_per_atom": 4.51, "band_gap_eV": 0.0, "states_at_fermi_level_per_eV_per_atom": 0.07, "unenhanced_sommerfeld_coefficient_mJ_per_K2_per_mol_of_atoms": 0.16, "density_g_per_cm3": 7.76, "volume_Å3_per_atom": 15.34, "magnetic_order": "none", "formation_energy_with_spin_orbit_eV_per_atom": -1.915, "band_gap_with_spin_orbit_eV": 0.0, "states_at_fermi_level_with_spin_orbit_per_eV_per_atom": 0.07, "dimensions_of_bonding": 3, "is_polar": false, "nearest_neighbours_Å": {"Bi–O": 2.1, "Zn–O": 2.14, "Ba–O": 3.0}, "neighbours": {"Ba": "12 O at 3.00 Å [BaO₁₂ cuboctahedron]", "Bi": "6 O (2 at 2.10 and 4 at 2.12 Å) [BiO₆ octahedron]", "Zn": "6 O at 2.14 Å [ZnO₆ octahedron]", "O1": "2 Bi at 2.12 Å (180° apart) and 4 Ba at 3.00 Å", "O2": "1 Bi at 2.10 Å, 1 Zn at 2.14 Å (Bi–O–Zn 180°) and 4 Ba at 3.00 Å"}, "shortest_distances_of_other_pairs_Å": {"Ba–Bi": 3.68, "Ba–Zn": 3.68}, "lowest_mixture_of_other_formulas": [{"formula": "Ba3Bi2ZnO9", "space_group": "P-3m1", "share_of_atoms": 0.75, "formation_energy_eV_per_atom": -1.983, "structure_is_from": "Alexandria"}, {"formula": "BaBiO3", "space_group": "C2/m", "share_of_atoms": 0.25, "formation_energy_eV_per_atom": -1.995, "structure_is_from": "the Materials Project"}], "energy_above_that_mixture_meV_per_atom": 0}, "notes_on_the_results": {"notes": ["Through its 12 O, Ba shares faces with 6 Ba, 6 Bi and 2 Zn, and corners with 12 Ba. Through its 6 O, Bi shares faces with 8 Ba, and corners with 4 Bi (Bi–O–Bi 180°) and 2 Zn. Through its 6 O, Zn shares faces with 8 Ba, and corners with 6 Bi.", "The relaxed crystal is itself among the listed phases, one from Alexandria.", "No lower state came from starting with parallel spins.", "By the formula's charges, its Bi has a partly filled s shell, so in the real crystal those ions may split into two valences and open a gap. In our tests BaBiO₃, SrBiO₃ and BiO₂ were metals with one Bi site, but had gaps in lower forms with two."]}, "run_times": {"relaxation_and_ground_state": ["The learned potential PET-MAD, first guess at the structure, which DFT may not use (20 atoms): 23 s on 4 vCPUs (AMD EPYC).", "r²SCAN single point, 5 runs (20 atoms): from 8 s (4×4×4 k-mesh, light settings) to 19 s (7×7×7 k-mesh) on 4 vCPUs (AMD EPYC), summing to 67 s.", "r²SCAN relaxation (20 atoms, 5×5×5 k-mesh, 5 steps): 10 s on 16 vCPUs (AMD EPYC).", "r²SCAN single point with band energies (20 atoms, 6×6×6 k-mesh, bands at 47 k-points): 10 s on 16 vCPUs (AMD EPYC).", "r²SCAN single point with density of states (20 atoms, 4×4×4 k-mesh, 8×8×8 k-mesh for the density of states): 23 s on 4 vCPUs (AMD EPYC).", "r²SCAN+SOC single point with density of states (20 atoms, 4×4×4 k-mesh, 8×8×8 k-mesh for the density of states): 20 s on 16 vCPUs (AMD EPYC).", "Together these used 18 vCPU-minutes."]}}